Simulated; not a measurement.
{"formula": "Li3Mg5GeBi3", "space_group": "R3m", "property": "refractive index and optical absorption", "method": {"name": "r²SCAN+rVV10 by independent particles, moved to HSE06's gap, without excitons, local fields, phonons or spin–orbit coupling", "program": "dft", "known_error": "In our test on PbTe, whose gap spin–orbit coupling nearly closes, this method falsely made it a solar cell of 28% efficiency."}, "notes": ["The onsets share the error of HSE06's gap. In our tests on 56 compounds of Tl, Pb or Bi, HSE06 without spin–orbit coupling missed the measured gap by 0.5 eV on average, and was usually too wide.", "The remaining notes are on the crystal's structure and ground state.", "The ground state's two gaps alone don't show whether spin–orbit coupling has inverted the bands.", "Without spin–orbit coupling, the gap in r²SCAN+rVV10 of a compound of Pb, Bi or Po can be far wider than the real one, as it is in PbTe and Bi₂Te₃.", "With spin–orbit coupling a gap in r²SCAN+rVV10 is usually too narrow, unless the bands are inverted, so it needn't be nearer the real one than the gap without."], "caution": "Some of these results are doubtful; see the notes after them.", "structure": {"cell": {"a": 4.687, "c": 46.344}, "sites": [["Li", "3a", 0, 0, 0], ["Li", "3a", 0, 0, 0.2471], ["Li", "3a", 0, 0, 0.4951], ["Mg", "3a", 0, 0, 0.1171], ["Mg", "3a", 0, 0, 0.3727], ["Mg", "3a", 0, 0, 0.6221], ["Mg", "3a", 0, 0, 0.7424], ["Mg", "3a", 0, 0, 0.8708], ["Ge", "3a", 0, 0, 0.0587], ["Bi", "3a", 0, 0, 0.3099], ["Bi", "3a", 0, 0, 0.5585], ["Bi", "3a", 0, 0, 0.8074]], "relaxed_in": "r²SCAN+rVV10", "starting_structure": "a calculated one, made by putting other elements into a structure from the Materials Project or the Crystallography Open Database and relaxing it with the learned potential PET-OMat"}, "values": {"refractive_index_at_long_wavelengths": 3.33, "electronic_permittivity": 11.1, "refractive_index_at_589_nm": 4.17, "refractive_index_at_589_nm_by_polarisation": {"across c": 4.2, "along c": 4.11}, "birefringence_at_long_wavelengths": 0.028, "birefringence_at_589_nm": 0.086, "abbe_number": null, "onset_of_direct_absorption_at_1_per_μm_eV": 1.22, "onset_above_band_gap_eV": 0.21, "onset_of_direct_absorption_at_10_per_μm_eV": 1.99, "direct_absorption_at_589_nm_per_μm": 18, "efficiency_of_an_ideal_solar_cell_0.5_μm_thick_by_direct_absorption_percent": 25.3}, "ground_state": {"method": "r²SCAN+rVV10", "program": "dft", "energy_above_hull_meV_per_atom": 21, "magnetic_order": "none"}, "notes_on_the_results": {"notes": ["Spin–orbit coupling takes much of HSE06's gap, so this spectrum, which lacks it, may be far from the real one.", "Every transition is moved up by 0.06 eV, which makes the least direct gap 1.12 eV, as in HSE06. The band gap in HSE06 is 1.01 eV, and without phonons nothing is absorbed between the two.", "The transition across r²SCAN+rVV10's least direct gap, at Γ, is allowed: its Kane energy 2|p|²/m is 8.10 eV, as a mean over polarisations (12 across c and 0.00 along c). That is summed over the 2 transitions within about 0.03 eV of the lowest. Another strong transition lies only 0.06 eV higher, and isn't counted.", "The polarisations' onsets lie close together: their spread, from where one reaches 1 per μm to where all do, is 0.07 eV.", "Up to 8 eV, the mean ε₂, smoothed by 0.1 eV, has a peak of 27 at 3.6 eV.", "Light of 589 nm lies above the direct gap, so the index there is the real part of a complex one, which we haven't tested and which can change fast with the wavelength. The mean index rises by 0.1531 from 656 to 486 nm, for an Abbe number of 20.6, which doesn't count, since the crystal absorbs at or near those wavelengths.", "Sunlight (AM1.5G) offers 47.8 mA/cm² above the band gap of 1.01 eV, of which a film 500 nm thick on a mirror, with no reflection at its front, absorbs 38.6 by direct transitions. With only the radiative loss of a perfect absorber with that gap, a film's efficiency would be 25.3%.", "Spin–orbit coupling, which is left out, narrows the least direct gap by 0.56 eV, and may move the onsets by as much. A solar cell's efficiency could be far from this one.", "Spin–orbit coupling may invert these bands, which would make this spectrum's edge false."]}, "run_times": {"this_property": ["HSE06 single point with band energies (12 atoms, 64 k-points, bands at 3 k-points): 76 s on 16 vCPUs (Intel Xeon).", "r²SCAN+rVV10 single point with independent-particle optics (12 atoms, 128 k-points, 114 bands, k·p interpolation between the k-points): 88 s on 4 vCPUs (Intel Xeon).", "r²SCAN+rVV10 single point with independent-particle optics (12 atoms, 128 k-points, 1 k-point for the optics, 19 empty bands): 56 s on 4 vCPUs (Intel Xeon).", "Together these used 30 vCPU-minutes."]}}